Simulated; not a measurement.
{"formula": "BaCu6As4", "space_group": "I4/mmm", "property": "optical response and colour of a metal", "method": {"name": "r²SCAN", "program": "dft", "known_error": "In our tests on 21 metals, its reflectance near 633 nm missed the measured one by 4 percentage points in the median, but by 19 to 28 in copper, TiN and AuAl₂, and in an earlier test by 38 in VN."}, "notes": ["The spectrum is that of independent particles, without local fields or spin–orbit coupling. The free electrons' damping isn't calculated, but taken as 0.1 eV. The transitions between bands are smeared by 0.1 eV, and their lifetimes, which would smooth peaks and dips, are left out.", "A reflectance is a flat surface's at normal incidence, and the colour is that of its mirror reflection in daylight. They and ε are means over polarisations. The film is free-standing and has that mean ε, and the sunlight is AM1.5G. The sphere is far smaller than the wavelength, and a value for a range is a mean over photon energy. The dip is the lowest clear local minimum from 390 to 750 nm, and its place is only rough.", "r²SCAN puts the filled d bands of Cu too high, so any transitions from them begin too low, in a true metal by some tenths of an eV.", "The lowest plasmon is taken as the first energy at which ε₁ rises through zero with an ε₂ under 2, or under 5 if that zero is sharp. The strongest peak of energy loss can lie far higher."], "structure": {"cell": {"a": 4.055, "c": 23.917}, "sites": [["Ba", "2a", 0, 0, 0], ["Cu", "4d", 0, 0.5, 0.25], ["Cu", "8g", 0, 0.5, 0.1322], ["As", "4e", 0, 0, 0.1925], ["As", "4e", 0, 0, 0.4219]], "relaxed_in": "r²SCAN", "starting_structure": "a calculated one from the Alexandria database"}, "values": {"unscreened_plasma_energy_of_free_electrons_eV": 4.38, "least_unscreened_plasma_energy_over_polarisations_eV": 2.68, "polarisation_of_plasmon_and_onset": "across c", "lowest_plasmon_eV": 2.18, "interband_onset_eV": null, "width_of_clear_window_above_plasmon_eV": 0.0, "reflectance_percent": {"450 nm": 20, "550 nm": 21, "633 nm": 69, "650 nm": 72}, "permittivity_at_633_nm": {"ε1": -4.8, "ε2": 2.6}, "dip_in_reflectance": {"wavelength_nm": 520, "reflectance_percent": 15}, "interband_ε2": {"0.5 eV": 57, "0.75 eV": 35, "1 eV": 30, "1.25 eV": 19, "1.5 eV": 10, "2 eV": 2.1, "3 eV": 4.7, "5 eV": 8.1}, "plasmonic_quality_−ε1/ε2_at_633_nm": 1.9, "colour_CIELAB": {"L*": 63, "a*": 38, "b*": 19, "C*": 42}, "sunlight_absorbed_by_an_opaque_piece_percent": 41, "daylight_through_a_10_nm_film_percent": 76, "width_of_hyperbolic_range_eV": 0.0, "absorption_of_a_small_sphere_in_water_um2_per_um3": {"400 to 700 nm": 28, "700 to 1350 nm": 6.0}, "mean_interband_ε2_from_800_to_2500_nm": 28}, "ground_state": {"method": "r²SCAN", "program": "dft", "energy_above_hull_meV_per_atom": 42, "magnetic_order": "none"}, "notes_on_the_results": {"notes": ["The free electrons' plasma energy is 4.38 eV (5.0 across c and 2.7 along c). The plasmon is given for light polarised across c, where the crystal conducts best. With the transitions between bands, the lowest plasmon lies at 2.18 eV, where that polarisation's ε₁ rises through zero and ε₂, with the free electrons' part, is 2.4. With such a loss a zero counts only if its width is under a fifth of its energy, and this one's width is 0.34 eV. By axis, the lowest plasmons are: 2.18 eV across c and 2.31 eV along c.", "Up to 8 eV, the mean ε₂ of the transitions between bands has local peaks of 15 at 4.2 eV and 6.9 at 7.4 eV. For light polarised across c, the ε₂ of the transitions between bands is already over 1 at 0.3 eV, the lowest energy that is looked at, so no onset is given. It is over 1 at the plasmon, so no clear window, in which it would stay under 1, opens there.", "At 633 nm, by axis, ε is −3.8 + 2.8i across c and −6.8 + 2.1i along c. Depending on the polarisation, it reflects 62% across c and 82% along c, a contrast of 20 points.", "Between 0.5 and 5 eV, a small sphere of it in water absorbs with its most prominent peak at 2.08 eV, where its cross-section for each volume is 80 μm² per μm³ and ε is −3.9 + 1.7i for the polarisation that absorbs most. The sphere's plasmon needs ε₁ near −3.5 and a small ε₂.", "From 4.29 eV to 4.60 eV, ε₁ is negative for one polarisation and positive for another, and that is the widest of several such stretches. But to count as hyperbolic it has to be larger in size than ε₂ in both, and no such range is 0.05 eV wide. Within that stretch it comes nearest at 4.40 eV, where ε is −1.5 + 13i across c and 1.4 + 12i along c."]}, "run_times": {"this_property": ["r²SCAN single point with independent-particle optics (11 atoms, 324 k-points, 162-point k-mesh for the optics, 157 bands, k·p interpolation between the k-points): 2.1 min on 4 vCPUs (AMD EPYC)."]}}